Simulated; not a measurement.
{"series": "Cd on Sb's site in different crystals", "what_changes": "the host, in order of its band gap", "about": "These values are gathered from the members' own records, and the series may have further members that aren't given here. A pair of members is compared in the methods that have both. The methods disagree on it if two put it in opposite orders, each by more than any stated margin, and it's otherwise too close to tell if one is within that margin. Signs are counted likewise. A percentage is null where the mean size is within the margin. Agreement between methods doesn't show that they're right.", "quantities": [{"quantity": "the donor level, at which it stops being positive, in eV below the conduction-band bottom", "methods_and_checks": ["Each member is one guest atom in a supercell at one k-point, corrected for the cell's size, and usually by a larger cell in r²SCAN, which in narrow gaps has four. With VASP its structures were searched for in PBEsol and relaxed in r²SCAN, with rVV10 where that is named. The hybrids HSE06 and DD-RSH-CAM, in our DFT code, start mainly from those and from each other's, and r²SCAN's levels are set against HSE06's band edges, so the three aren't independent. Spin–orbit coupling is left out. Where an element has several sites, members may be on different ones. A value that isn't settled is left out, and the members' own records have further doubts. On 104 measured levels r²SCAN was 14% of the gap off on average, which passed our mark. It missed on 3d metals on a site and in Ge. On 105 measured levels HSE06 was 13% of the gap off on average, which passed our mark. It missed on 3d metals on a site, on interstitials and in Ge. On 98 measured levels DD-RSH-CAM was 16% of the gap off on average, which passed our mark. It missed on 3d metals on a site, on interstitials, in Ge, on single acceptors, on interstitial hydrogen and on 3d metals. The tests of the method as it's run here weren't blind: the calculation, and our rules for which values count, were refined after results on those cases had been seen, though nothing was fitted to them. In earlier blind tests against measurement, all three passed our mark on hydrogen and missed it on single donors, and r²SCAN passed it on 3d metals and missed it on single acceptors. A level in the gap is never negative, so the tally of signs says nothing here."], "members": [{"member": "Sb2Te3 (R-3m)", "note": "None was found in each method."}, {"member": "BiSbTe3 (P2/m)", "note": "None was found in each method."}, {"member": "Sb2Se3 (Pnma)", "note": "It is (+1/−1) in each method.", "r²SCAN+rVV10": 1.1, "HSE06": 1.08, "DD-RSH-CAM": 1.05}, {"member": "Sb2S3 (Pnma)", "note": "It is (+1/−1) in each method.", "r²SCAN+rVV10": 1.35, "HSE06": 1.33, "DD-RSH-CAM": 1.31}], "agreement": {"margin": 0.05, "all methods": {"on_each_member's_sign": {"agree": 2, "disagree": 0}, "on_each_pair's_order": {"agree": 1, "disagree": 0}}, "HSE06 against r²SCAN+rVV10": {"on_each_member's_sign": {"agree": 2, "disagree": 0}, "on_each_pair's_order": {"agree": 1, "disagree": 0}, "mean_difference": -0.02, "mean_absolute_difference_as_percent_of_the_mean_size": 1.6, "mean_absolute_difference_in_changes_between_members_as_percent_of_their_mean_size": 0.0}, "DD-RSH-CAM against r²SCAN+rVV10": {"on_each_member's_sign": {"agree": 2, "disagree": 0}, "on_each_pair's_order": {"agree": 1, "disagree": 0}, "mean_difference": -0.045, "mean_absolute_difference_as_percent_of_the_mean_size": 3.7, "mean_absolute_difference_in_changes_between_members_as_percent_of_their_mean_size": 4.0}}}, {"quantity": "the acceptor level, at which it turns negative, in eV above the valence-band top", "methods_and_checks": ["Each member is one guest atom in a supercell at one k-point, corrected for the cell's size, and usually by a larger cell in r²SCAN, which in narrow gaps has four. With VASP its structures were searched for in PBEsol and relaxed in r²SCAN, with rVV10 where that is named. The hybrids HSE06 and DD-RSH-CAM, in our DFT code, start mainly from those and from each other's, and r²SCAN's levels are set against HSE06's band edges, so the three aren't independent. Spin–orbit coupling is left out. Where an element has several sites, members may be on different ones. A value that isn't settled is left out, and the members' own records have further doubts. On 104 measured levels r²SCAN was 14% of the gap off on average, which passed our mark. It missed on 3d metals on a site and in Ge. On 105 measured levels HSE06 was 13% of the gap off on average, which passed our mark. It missed on 3d metals on a site, on interstitials and in Ge. On 98 measured levels DD-RSH-CAM was 16% of the gap off on average, which passed our mark. It missed on 3d metals on a site, on interstitials, in Ge, on single acceptors, on interstitial hydrogen and on 3d metals. The tests of the method as it's run here weren't blind: the calculation, and our rules for which values count, were refined after results on those cases had been seen, though nothing was fitted to them. In earlier blind tests against measurement, all three passed our mark on hydrogen and missed it on single donors, and r²SCAN passed it on 3d metals and missed it on single acceptors. A level in the gap is never negative, so the tally of signs says nothing here."], "members": [{"member": "Sb2Te3 (R-3m)", "note": "A hydrogen-like model gives it in each method.", "r²SCAN+rVV10": 0.0, "HSE06": 0.0, "DD-RSH-CAM": 0.0}, {"member": "BiSbTe3 (P2/m)", "note": "A hydrogen-like model gives it in each method.", "r²SCAN+rVV10": 0.0, "HSE06": 0.0, "DD-RSH-CAM": 0.0}, {"member": "Sb2Se3 (Pnma)", "note": "It is (+1/−1) in each method.", "r²SCAN+rVV10": 0.31, "HSE06": 0.36, "DD-RSH-CAM": 0.33}, {"member": "Sb2S3 (Pnma)", "note": "It is (+1/−1) in each method.", "r²SCAN+rVV10": 0.47, "HSE06": 0.5, "DD-RSH-CAM": 0.5}], "agreement": {"margin": 0.05, "all methods": {"on_each_member's_sign": {"agree": 2, "disagree": 0, "too_close_to_tell": 2}, "on_each_pair's_order": {"agree": 5, "disagree": 0, "too_close_to_tell": 1}}, "HSE06 against r²SCAN+rVV10": {"on_each_member's_sign": {"agree": 2, "disagree": 0, "too_close_to_tell": 2}, "on_each_pair's_order": {"agree": 5, "disagree": 0, "too_close_to_tell": 1}, "mean_difference": 0.02, "mean_absolute_difference_as_percent_of_the_mean_size": 10.3, "mean_absolute_difference_in_changes_between_members_as_percent_of_their_mean_size": 10.5}, "DD-RSH-CAM against r²SCAN+rVV10": {"on_each_member's_sign": {"agree": 2, "disagree": 0, "too_close_to_tell": 2}, "on_each_pair's_order": {"agree": 5, "disagree": 0, "too_close_to_tell": 1}, "mean_difference": 0.0125, "mean_absolute_difference_as_percent_of_the_mean_size": 6.4, "mean_absolute_difference_in_changes_between_members_as_percent_of_their_mean_size": 6.4}}}, {"quantity": "formation energy from the elements at 0 K, with the Fermi level in mid-gap, in eV", "methods_and_checks": ["The guest comes from its element at 0 K, and any atom that it replaces returns to its own, so no compound limits their chemical potentials. The Fermi level is in the middle of HSE06's gap, and each method has its own lowest charge there. The elements have r²SCAN's structures and magnetic orders in each method, but for weak moments and moves worth under 0.05 eV, and any change that r²SCAN found in a larger supercell is added in each. Unless it's noted otherwise, the r²SCAN and rev-vdW-DF2 values are VASP's, shifted by our DFT code's difference from it on single points in r²SCAN. The HSE06 value comes from the same code and supercells as its levels, with no dispersion forces. The rev-vdW-DF2 value comes from single points in VASP on r²SCAN's structures and spins, at each charge within 0.5 eV of the lowest in r²SCAN. HSE06's and rev-vdW-DF2's formation energies haven't been checked against measurements."], "members": [{"member": "Sb2Te3 (R-3m)", "r²SCAN+rVV10": -0.76, "HSE06": -0.82, "rev-vdW-DF2": -0.51}, {"member": "BiSbTe3 (P2/m)", "r²SCAN+rVV10": -0.58, "HSE06": -0.62, "rev-vdW-DF2": -0.32}, {"member": "Sb2Se3 (Pnma)", "r²SCAN+rVV10": -0.4, "HSE06": -0.42, "rev-vdW-DF2": -0.14}, {"member": "Sb2S3 (Pnma)", "r²SCAN+rVV10": -0.46, "HSE06": -0.5, "rev-vdW-DF2": -0.2}], "agreement": {"margin": 0.1, "all methods": {"on_each_member's_sign": {"agree": 4, "disagree": 0}, "on_each_pair's_order": {"agree": 5, "disagree": 0, "too_close_to_tell": 1}}, "HSE06 against r²SCAN+rVV10": {"on_each_member's_sign": {"agree": 4, "disagree": 0}, "on_each_pair's_order": {"agree": 5, "disagree": 0, "too_close_to_tell": 1}, "mean_difference": -0.04, "mean_absolute_difference_as_percent_of_the_mean_size": 7.3, "mean_absolute_difference_in_changes_between_members_as_percent_of_their_mean_size": 10.0}, "rev-vdW-DF2 against r²SCAN+rVV10": {"on_each_member's_sign": {"agree": 4, "disagree": 0}, "on_each_pair's_order": {"agree": 5, "disagree": 0, "too_close_to_tell": 1}, "mean_difference": 0.258, "mean_absolute_difference_as_percent_of_the_mean_size": 46.8, "mean_absolute_difference_in_changes_between_members_as_percent_of_their_mean_size": 2.5}}}]}